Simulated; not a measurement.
{"formula": "RbCeHgTe3", "space_group": "Cmcm", "property": "electric field gradients and quadrupole couplings", "method": {"name": "r²SCAN+rVV10", "program": "dft", "known_error": "These runs use the DFT code's usual PAW data, as the ground state did."}, "notes": ["The gradients are for atoms at rest. Vzz is the tensor's principal value of largest size. A coupling is the size of eQVzz/h, for the isotope's tabulated quadrupole moment Q (Stone, IAEA, INDC(NDS)-0833, 2021). A site's number counts its element's sites in the structure's order.", "Spin–orbit coupling is left out, which can move the gradients at and beside Ce, Hg and Te. In our tests it moved some heavy elements' by next to nothing, and Bi's in Bi₂Se₃ by over half.", "We haven't compared a gradient at Hg with measurement, so the known error doesn't cover it.", "The gradients are those of the magnetic state, whose order, uneven filling of the orbitals or slight distortion can give a site a gradient or an asymmetry that the structure's symmetry forbids. Where it makes a site's atoms differ, the largest is given. An NQR line leaves out the hyperfine field of that order, which would split it.", "The remaining notes are on the crystal's structure and ground state.", "r²SCAN leaves the 4f electron of trivalent Ce at the Fermi level, which can make an insulator a metal. A partly filled 4f shell has several states in r²SCAN, and a calculation can end in one that is up to 0.1 eV per atom above the lowest.", "Beside the open 4f shell of trivalent Ce, Eu or Yb, the gap in r²SCAN+rVV10 usually opens at the 4f levels, and was 4 to 8 times too narrow in our tests on five oxides.", "r²SCAN+rVV10 can choose the wrong magnetic order, or give one to a crystal that really has none."], "values": {"sites": {"Rb": {"Vzz_1e21_V_per_m2": 0.51, "asymmetry": 0.23, "isotope": "87Rb", "quadrupole_coupling_size_MHz": 1.65, "highest_NQR_line_MHz": 0.833}, "Ce": {"Vzz_1e21_V_per_m2": null}, "Hg": {"Vzz_1e21_V_per_m2": -13.9, "asymmetry": 0.43, "Vzz_axis": "along c", "isotope": "201Hg", "quadrupole_coupling_size_MHz": 130, "highest_NQR_line_MHz": 66.9}, "Te1": {"Vzz_1e21_V_per_m2": -24.5, "asymmetry": 0.77}, "Te2": {"Vzz_1e21_V_per_m2": 39.5, "asymmetry": 0.01}}}, "structure": {"cell": {"a": 4.592, "b": 15.905, "c": 11.989}, "sites": [["Rb", "4c", 0, 0.2479, 0.25], ["Ce", "4a", 0, 0, 0], ["Hg", "4c", 0, 0.5405, 0.25], ["Te", "4c", 0, 0.9271, 0.25], ["Te", "8f", 0, 0.3646, 0.5532]], "relaxed_in": "r²SCAN+rVV10", "starting_structure": "a calculated one from the Open Quantum Materials Database"}, "ground_state": {"method": "r²SCAN+rVV10", "program": "dft", "energy_above_hull_meV_per_atom": 0, "magnetic_order": "antiferromagnetic"}, "notes_on_the_results": {"notes": ["In 10²¹ V/m², Vzz comes out as +4.58 (asymmetry 0.12) at Ce. That isn't given as a value, since the f shell may be partly filled, and this calculation can't be relied on for which of its orbitals are filled."]}, "run_times": {"this_property": ["r²SCAN+rVV10 single point with electric field gradients (24 atoms, 48 k-points, spin-polarised): 2.5 min on 16 vCPUs (Intel Xeon)."]}}